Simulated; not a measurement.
{"material": "HfAl₃ on ZnO(0001)", "family": "contacts to zinc oxide and gallium oxide", "design": {"semiconductor": "ZnO", "face": "(0001)", "contact": "HfAl3"}, "name": "HfAl₃ on ZnO(0001)", "semiconductor": "ZnO", "semiconductor_face": "(0001)", "contact": "HfAl3", "contact_structure": "D0₂₃", "contact_space_group": "I4/mmm", "spin": "none, so any magnetic order is left out", "terminating_element": null, "segregated_element": null, "method": "Periodic cells of alternating semiconductor and contact, each with two interfaces and its own orientation of the contact, which takes the strain. The learned potential PET-MAD chose each cell's endings and arrangement. Our DFT code then relaxed all but the semiconductor's middle in r²SCAN (PAW, 480 eV). A barrier joins r²SCAN's Fermi level to the bulk's HSE06 band edges through the electrostatic potential in that middle, with spin–orbit coupling in the valence edge. It is the named face's, and the interface energy is the mean of that face's and the opposite one's. The interface energy is against the bulk semiconductor and the strained contact, whose strain energy is the learned potential's, at the chemical potentials given, which are in the middle of any range that is left free, and against the pure element for any added atoms. That with no reservoir has each cell at the potentials that favour it least, of those that the two crystals allow. A relaxation has settled once its forces are under 0.12 eV/Å and the next step promises under 0.03 eV, or once they are under 0.35 eV/Å and two steps have gained under 0.03 eV.", "check_against_measurements": {"summary": "This method failed its comparison with measurements on such contacts. Against published electron barriers of 28 contacts on ZnO and β-Ga₂O₃, it was 0.57 eV off (root mean square), and 0.28 eV too low on average. The difference between two contacts was 0.75 eV off, which is worse than the 0.25 eV of predicting none, as it makes barriers vary with the metal far more than measured ones do. Compounds and interface energies are unchecked. That comparison came before the search was made to favour stoichiometric faces, and a rerun of most of its cases was still worse than predicting none. The calculated gaps of ZnO and β-Ga₂O₃ are only 2.50 and 4.19 eV, against a measured 3.35 (as quoted in Allen's thesis, University of Canterbury, 2008) and 4.88 (as quoted by Mock et al., Physical Review B 96, 245205, 2017), so hole barriers are probably too low. So these values are this method's, and aren't known to be a real contact's.", "properties": {}}, "notes": ["on this polar face the barrier is rough, as the potential's slope in the semiconductor's middle is followed in a straight line to the face", "every interface is clean and at 0 K; the search lets the outer 3 to 4 Å of each crystal mix, which for a reactive metal can take up most or all of the contact, as that may be only 11 Å thick", "the search is short and can miss the lowest arrangement, and the barriers have no image lowering or band bending", "the k-mesh is shifted to leave out the zone's centre, so states at a band's very edge aren't sampled; a negative barrier means that the Fermi level lies in the band, and its size is rough", "VASP supplied the band edges' small steps from the k-mesh to the true extrema, and the spin–orbit shift", "in choosing the cells, any more or less O than a stoichiometric face has was priced at whichever end of the semiconductor's range of chemical potentials favours it least", "the search could add or remove outer atoms, so the element that meets the contact needn't be the one that usually ends this face"], "caution": "Some of these results are doubtful; see the notes after them.", "electron_barrier_eV": -0.59, "hole_barrier_eV": 3.09, "hse06_band_gap_eV": 2.5, "interface_energy_J_per_m2": -3.48, "interface_energy_with_no_reservoir_J_per_m2": -0.96, "values_are": "means over the cells", "cells_without_a_result": 0, "barrier_standard_error_eV": 0.27, "barrier_standard_error_is": "from the 0.27 eV by which such a contact's cells usually scatter", "chemical_potentials_against_the_elements_eV": {"Zn": -1.64, "O": -1.64, "Hf": -0.88, "Al": -0.29}, "cells": [{"contact_face": "(001)", "contact_strains_percent": [-0.2, -4.0], "area_angstrom2": 45.4, "formula": "Al35Hf13O48Zn40", "electron_barrier_eV": -0.59, "hole_barrier_eV": 3.09, "interface_energy_J_per_m2": -3.48, "rough_electron_barrier_at_the_opposite_face_eV": -0.48, "depth_of_the_deepest_atom_whose_bonding_differs_from_the_bulks_angstrom": 5.5, "k_mesh": [6, 4, 1], "largest_force_eV_per_angstrom": 0.086, "relaxation_settled": true, "thickest_mixed_layer_angstrom": 2.3, "contact_atoms": 48, "contact_atoms_over_3.6_angstrom_from_the_semiconductors": 27, "structure_from_the_learned_potential": {"lattice_angstrom": [[0.0, 5.61, 0.0], [-8.097, -2.805, 0.0], [-1.17, -2.596, 41.078]], "species": ["Al", "Al", "Hf", "Al", "Hf", "Hf", "O", "Al", "Al", "Al", "Al", "O", "Al", "O", "O", "O", "O", "O", "Zn", "Zn", "Zn", "Zn", "Zn", "O", "O", "O", "O", "O", "Zn", "Zn", "Zn", "Zn", "Zn", "O", "O", "O", "O", "O", "Zn", "Zn", "Zn", "Zn", "Zn", "O", "O", "O", "O", "O", "Zn", "Zn", "Zn", "Zn", "Zn", "O", "O", "O", "O", "O", "Zn", "Zn", "Zn", "Zn", "Zn", "O", "O", "O", "O", "O", "Zn", "Zn", "Zn", "Zn", "Zn", "O", "O", "O", "O", "O", "Zn", "Zn", "Zn", "Zn", "Zn", "Zn", "Zn", "Zn", "O", "Zn", "Zn", "O", "O", "O", "Hf", "Hf", "O", "O", "O", "Hf", "O", "O", "O", "Al", "O", "Hf", "Al", "Al", "Al", "Al", "Al", "Al", "Al", "Al", "Al", "Al", "Al", "Hf", "Hf", "Hf", "Al", "Al", "Al", "Al", "Al", "Al", "Hf", "Hf", "Hf", "Al", "Al", "Al", "Al", "Al", "Al", "Al", "Al", "Al"], "cartesian_positions_angstrom": [[-4.099, 1.269, -15.232], [-1.397, 4.018, -15.181], [-6.834, 1.363, -15.02], [-6.787, -1.412, -14.898], [-1.399, 1.201, -14.889], [-4.07, 4.031, -14.842], [-6.79, 1.713, -12.807], [-2.103, 2.929, -12.787], [-0.009, 0.171, -12.691], [-5.029, 2.502, -12.675], [-2.94, 0.094, -12.656], [-4.627, 0.687, -12.642], [-6.234, -0.091, -12.544], [-1.682, 2.859, -10.968], [-0.022, 0.074, -10.856], [-4.915, 2.78, -10.848], [-3.092, -0.023, -10.774], [-6.474, -0.062, -10.746], [-0.086, 1.923, -10.138], [-3.262, 1.861, -10.14], [-4.766, -0.957, -10.131], [-6.534, 1.862, -10.112], [-1.541, 4.641, -10.067], [-0.019, 1.88, -8.202], [-3.238, 1.877, -8.204], [-4.841, -0.938, -8.194], [-6.485, 1.872, -8.181], [-1.597, 4.667, -8.146], [-6.475, -0.01, -7.526], [-3.232, 0.005, -7.507], [-4.86, 2.804, -7.508], [-8.086, -2.785, -7.486], [-1.628, 2.796, -7.478], [-6.476, -0.0, -5.571], [-3.24, 0.004, -5.558], [-4.859, 2.806, -5.56], [0.003, 0.007, -5.543], [-1.622, 2.806, -5.538], [0.006, 1.876, -4.884], [-4.86, -0.934, -4.891], [-6.476, 1.865, -4.89], [-1.621, 4.681, -4.887], [-3.245, 1.869, -4.884], [0.0, 1.87, -2.929], [-4.858, -0.935, -2.929], [-6.478, 1.87, -2.929], [-1.619, 4.675, -2.929], [-3.239, 1.87, -2.929], [-6.478, 0.0, -2.296], [-3.239, 0.0, -2.296], [-4.858, 2.805, -2.296], [0.0, 0.0, -2.296], [-1.619, 2.805, -2.296], [-6.478, 0.0, -0.316], [-3.239, 0.0, -0.316], [-4.858, 2.805, -0.316], [0.0, 0.0, -0.316], [-1.619, 2.805, -0.316], [0.0, 1.87, 0.316], [-4.858, -0.935, 0.316], [-6.478, 1.87, 0.316], [-1.619, 4.675, 0.316], [-3.239, 1.87, 0.316], [0.0, 1.87, 2.296], [-4.858, -0.935, 2.296], [-6.478, 1.87, 2.296], [-1.619, 4.675, 2.296], [-3.239, 1.87, 2.296], [-6.478, 0.0, 2.929], [-3.239, 0.0, 2.929], [-4.858, 2.805, 2.929], [0.0, 0.0, 2.929], [-1.619, 2.805, 2.929], [-6.472, -0.009, 4.896], [-3.263, -0.01, 4.927], [-4.882, 2.822, 4.949], [0.01, 0.015, 4.921], [-1.605, 2.807, 4.944], [0.036, 1.876, 5.682], [-4.878, -0.907, 5.756], [-6.5, 1.842, 5.568], [-1.62, 4.699, 5.538], [-3.251, 1.877, 5.247], [-6.24, -0.604, 7.867], [-8.523, -1.941, 8.0], [-5.882, 2.464, 8.096], [-1.586, 4.776, 7.548], [-3.546, -1.138, 7.996], [-0.037, 3.648, 7.859], [-3.956, 2.616, 8.645], [-3.902, -0.181, 9.691], [-1.248, 1.066, 9.782], [-3.219, 1.644, 10.174], [-5.605, -0.392, 10.794], [-6.695, -2.158, 11.11], [-4.963, 1.494, 11.357], [-2.073, 2.955, 11.375], [-0.507, 1.274, 11.598], [-7.342, 0.125, 11.794], [-2.594, 0.647, 12.119], [-4.525, -1.393, 12.2], [-5.59, 2.783, 12.419], [-0.56, -0.554, 12.53], [-2.495, -1.332, 12.794], [-7.571, 1.08, 13.276], [-2.82, 1.442, 13.697], [-6.626, -2.761, 15.229], [-1.206, 2.904, 15.252], [-3.95, 2.93, 15.356], [-1.242, 0.067, 15.381], [-3.946, 0.004, 15.431], [-6.618, 0.002, 15.419], [-7.978, -1.314, 17.457], [-2.573, -1.312, 17.499], [-5.281, 1.456, 17.462], [-7.975, 1.496, 17.506], [-2.575, 1.505, 17.542], [-5.279, -1.366, 17.492], [-6.622, 0.07, 19.594], [-1.23, 0.075, 19.605], [-3.928, 2.878, 19.606], [-1.219, 2.881, 19.603], [-3.935, 0.07, 19.603], [-6.628, -2.73, 19.595], [-7.971, 1.487, 21.654], [-2.578, 1.472, 21.659], [-5.27, -1.335, 21.66], [-7.971, -1.321, 21.733], [-2.572, -1.333, 21.753], [-5.277, 1.472, 21.744], [-1.218, 2.889, 23.889], [-3.917, 0.059, 23.906], [-6.637, -2.727, 23.918], [-6.631, 0.128, 23.911], [-1.209, 0.056, 23.921], [-3.918, 2.84, 23.907]]}, "structure_relaxed_in_r2scan": {"lattice_angstrom": [[0.0, 5.61, 0.0], [-8.097, -2.805, 0.0], [-1.147, -2.673, 41.082]], "species": ["Al", "Al", "Hf", "Al", "Hf", "Hf", "O", "Al", "Al", "Al", "Al", "O", "Al", "O", "O", "O", "O", "O", "Zn", "Zn", "Zn", "Zn", "Zn", "O", "O", "O", "O", "O", "Zn", "Zn", "Zn", "Zn", "Zn", "O", "O", "O", "O", "O", "Zn", "Zn", "Zn", "Zn", "Zn", "O", "O", "O", "O", "O", "Zn", "Zn", "Zn", "Zn", "Zn", "O", "O", "O", "O", "O", "Zn", "Zn", "Zn", "Zn", "Zn", "O", "O", "O", "O", "O", "Zn", "Zn", "Zn", "Zn", "Zn", "O", "O", "O", "O", "O", "Zn", "Zn", "Zn", "Zn", "Zn", "Zn", "Zn", "Zn", "O", "Zn", "Zn", "O", "O", "O", "Hf", "Hf", "O", "O", "O", "Hf", "O", "O", "O", "Al", "O", "Hf", "Al", "Al", "Al", "Al", "Al", "Al", "Al", "Al", "Al", "Al", "Al", "Hf", "Hf", "Hf", "Al", "Al", "Al", "Al", "Al", "Al", "Hf", "Hf", "Hf", "Al", "Al", "Al", "Al", "Al", "Al", "Al", "Al", "Al"], "cartesian_positions_angstrom": [[-4.094, 1.318, -15.156], [-1.39, 4.082, -15.094], [-6.816, 1.462, -15.023], [-6.793, -1.339, -14.885], [-1.386, 1.252, -14.837], [-4.1, 4.083, -14.842], [-6.749, 1.742, -12.815], [-2.043, 2.928, -12.768], [-0.115, 0.018, -12.711], [-5.04, 2.595, -12.656], [-2.958, 0.053, -12.648], [-4.541, 0.85, -12.504], [-6.108, -0.006, -12.613], [-1.709, 2.813, -10.957], [-0.033, 0.004, -10.878], [-4.928, 2.818, -10.823], [-3.068, -0.063, -10.77], [-6.483, -0.104, -10.84], [-0.075, 1.868, -10.194], [-3.296, 1.825, -10.139], [-4.774, -0.943, -10.128], [-6.528, 1.826, -10.136], [-1.544, 4.597, -10.047], [-0.019, 1.862, -8.245], [-3.246, 1.86, -8.204], [-4.847, -0.938, -8.192], [-6.487, 1.855, -8.203], [-1.598, 4.647, -8.132], [-6.489, -0.021, -7.534], [-3.232, -0.008, -7.502], [-4.866, 2.797, -7.517], [-8.082, -2.795, -7.5], [-1.623, 2.769, -7.491], [-6.481, -0.008, -5.573], [-3.24, -0.005, -5.548], [-4.862, 2.799, -5.561], [0.004, -0.001, -5.548], [-1.622, 2.794, -5.542], [0.004, 1.867, -4.893], [-4.864, -0.94, -4.901], [-6.477, 1.859, -4.9], [-1.618, 4.67, -4.899], [-3.246, 1.865, -4.895], [0.0, 1.87, -2.929], [-4.858, -0.935, -2.929], [-6.478, 1.87, -2.929], [-1.619, 4.675, -2.929], [-3.239, 1.87, -2.929], [-6.478, 0.0, -2.296], [-3.239, 0.0, -2.296], [-4.858, 2.805, -2.296], [0.0, 0.0, -2.296], [-1.619, 2.805, -2.296], [-6.478, 0.0, -0.316], [-3.239, 0.0, -0.316], [-4.858, 2.805, -0.316], [0.0, 0.0, -0.316], [-1.619, 2.805, -0.316], [0.0, 1.87, 0.316], [-4.858, -0.935, 0.316], [-6.478, 1.87, 0.316], [-1.619, 4.675, 0.316], [-3.239, 1.87, 0.316], [0.0, 1.87, 2.296], [-4.858, -0.935, 2.296], [-6.478, 1.87, 2.296], [-1.619, 4.675, 2.296], [-3.239, 1.87, 2.296], [-6.478, 0.0, 2.929], [-3.239, 0.0, 2.929], [-4.858, 2.805, 2.929], [0.0, 0.0, 2.929], [-1.619, 2.805, 2.929], [-6.472, 0.02, 4.892], [-3.263, 0.018, 4.919], [-4.897, 2.852, 4.948], [-0.009, 0.052, 4.906], [-1.622, 2.825, 4.929], [0.032, 1.903, 5.689], [-4.89, -0.861, 5.774], [-6.519, 1.878, 5.577], [-1.626, 4.719, 5.546], [-3.269, 1.903, 5.247], [-6.245, -0.657, 7.95], [-8.435, -2.002, 7.999], [-5.973, 2.405, 8.105], [-1.57, 4.765, 7.543], [-3.566, -1.162, 7.971], [-0.002, 3.622, 7.763], [-4.024, 2.564, 8.604], [-3.908, -0.218, 9.674], [-1.258, 1.07, 9.728], [-3.237, 1.611, 10.13], [-5.624, -0.407, 10.788], [-6.721, -2.183, 11.094], [-4.978, 1.472, 11.355], [-2.107, 2.908, 11.377], [-0.533, 1.249, 11.551], [-7.347, 0.07, 11.85], [-2.625, 0.602, 12.083], [-4.524, -1.44, 12.154], [-5.616, 2.773, 12.385], [-0.576, -0.59, 12.448], [-2.506, -1.358, 12.766], [-7.642, 1.063, 13.283], [-2.792, 1.432, 13.65], [-6.59, -2.774, 15.18], [-1.177, 2.879, 15.254], [-3.914, 2.909, 15.36], [-1.198, 0.079, 15.374], [-3.921, 0.017, 15.423], [-6.598, 0.014, 15.406], [-7.947, -1.311, 17.427], [-2.541, -1.32, 17.461], [-5.252, 1.45, 17.43], [-7.939, 1.497, 17.528], [-2.551, 1.486, 17.547], [-5.251, -1.365, 17.507], [-6.593, 0.069, 19.596], [-1.202, 0.068, 19.612], [-3.899, 2.86, 19.617], [-1.194, 2.869, 19.598], [-3.906, 0.072, 19.611], [-6.597, -2.741, 19.594], [-7.953, 1.471, 21.66], [-2.557, 1.463, 21.686], [-5.243, -1.344, 21.664], [-7.948, -1.334, 21.754], [-2.551, -1.344, 21.786], [-5.255, 1.462, 21.769], [-1.207, 2.887, 23.9], [-3.903, 0.031, 23.924], [-6.616, -2.728, 23.914], [-6.608, 0.118, 23.907], [-1.192, 0.056, 23.932], [-3.907, 2.834, 23.913]]}}], "notes_on_the_results": {"notes": ["in cell 1 one or more of the contact's atoms have at least four O neighbours, as in their oxide, which the mixed layer's thickness can miss; the barrier is that of this reacted interface", "in cell 1 the two interfaces together hold much more O than the semiconductor's formula gives, as the search could add and remove atoms; a real contact with less O to draw on could have another barrier", "at electron barriers under 0.37 eV the Fermi level is inside r²SCAN's own conduction band, whose electrons may hold the barrier up", "in its cell the two crystals have mixed, so the interface isn't abrupt: the barrier there is that of the mixed layer found, and not of the contact's own crystal and face, and the interface energy includes the heat of that reaction, as far as this thin cell and short search let it go", "the search could add or remove atoms at the chemical potentials given, as if from a reservoir, and the interface energy includes what that gained; had the two crystals been their only source, with pure elements left over, the same cells would give −0.96 J/m², or less if those elements reacted in turn"]}, "run_times": ["structure search with the learned potential PET-MAD (136 atoms): 447 s on 16 vCPUs (Intel Xeon).", "r²SCAN relaxation in our DFT code (136 atoms): 223 s on 16 vCPUs (Intel Xeon).", "r²SCAN single point in our DFT code (136 atoms): 595 s on 16 vCPUs (AMD EPYC)."]}